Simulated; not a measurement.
{"formula": "Hf2Ni2GaBi", "space_group": "I-42d", "property": "Seebeck coefficient against doping and temperature", "of": {"carriers": "holes"}, "method": {"name": "Boltzmann equation at a constant relaxation time, on r²SCAN's bands with spin–orbit coupling", "program": "The DFT code and BoltzTraP2 26.3.1", "known_error": "In our tests on 18 doped crystals with gaps under 1 eV in r²SCAN, it missed 76 measured coefficients by 24 μV/K in the median, and nine in ten by under 100."}, "notes": ["BoltzTraP2 interpolated the bands from 202 k-points that symmetry leaves distinct, and misses further points near the edges by about 2 meV.", "The undoped values hang on the gap, and the coefficient above all on the assumption that electrons and holes have the same relaxation time. At 300 K they hold only for a perfect crystal, since a real one's defects can outnumber so few carriers.", "Each mass is that of one parabolic band with as many holes and the same conductivity or Seebeck coefficient. Those are of the holes alone, and count the undoped crystal's own among them.", "The values without an axis are for grains of all orientations side by side.", "While one sign of carrier conducts, the coefficient depends on how the relaxation time changes with energy, and not on its length. The second set of values has scattering in proportion to the density of states, which in doped crystals missed measurements by more, nearly always falling short, and sometimes had the wrong sign.", "The highest power factor is sought among the dopings of 10¹⁷ to 10²¹ per cm³ that give the coefficient the carriers' own sign, and leave the Fermi level within 0.5 eV of the gap.", "Doping only moves the Fermi level in the static crystal's bands, which is crude at 10²¹ per cm³. Phonon drag and polarons are left out, and whether the crystal can be so doped or so heated isn't calculated.", "The remaining notes are on the crystal's structure and ground state.", "Without spin–orbit coupling, the gap in r²SCAN of a compound of Pb, Bi or Po can be far wider than the real one, as it is in PbTe and Bi₂Te₃."], "caution": "Some of these results are doubtful; see the notes after them.", "structure": {"cell": {"a": 6.039, "c": 12.025}, "sites": [["Hf", "8c", 0, 0, 0.2408], ["Ni", "8d", 0.2415, 0.25, 0.125], ["Ga", "4a", 0, 0, 0], ["Bi", "4b", 0, 0, 0.5]], "relaxed_in": "r²SCAN", "starting_structure": "a calculated one from the Open Quantum Materials Database"}, "values": {"net_doping_per_cm3": [1e+18, 1e+19, 1e+20, 1e+21], "seebeck_coefficient_microvolt_per_K": {"300 K": [585, 390, 212, 69], "600 K": [30, 434, 298, 120], "900 K": [-86, 19, 304, 155]}, "seebeck_coefficient_with_scattering_by_density_of_states_microvolt_per_K": {"300 K": [477, 286, 134, 40], "600 K": [-174, 302, 225, 70], "900 K": [-184, -121, 208, 97]}, "seebeck_coefficient_by_axis_microvolt_per_K": {"a": {"300 K": [586, 391, 213, 69], "600 K": [-8, 427, 299, 120], "900 K": [-105, -2, 302, 156]}, "c": {"300 K": [581, 386, 209, 68], "600 K": [125, 447, 296, 119], "900 K": [-38, 69, 310, 154]}}, "conductivity_over_relaxation_time_1e18_per_ohm_m_s": {"300 K": [0.027, 0.27, 2.7, 29], "600 K": [0.12, 0.29, 2.7, 26], "900 K": [1.0, 1.0, 2.6, 22]}, "conductivity_over_relaxation_time_by_axis_1e18_per_ohm_m_s": {"a": {"300 K": [0.027, 0.27, 2.7, 29], "600 K": [0.13, 0.3, 2.7, 26], "900 K": [1.1, 1.1, 2.6, 22]}, "c": {"300 K": [0.028, 0.28, 2.8, 28], "600 K": [0.1, 0.29, 2.7, 25], "900 K": [0.9, 0.9, 2.5, 22]}}, "undoped_seebeck_coefficient_microvolt_per_K": {"300 K": -214, "600 K": -111, "900 K": -97}, "undoped_seebeck_coefficient_with_scattering_by_density_of_states_microvolt_per_K": {"300 K": -497, "600 K": -258, "900 K": -190}, "undoped_seebeck_coefficient_by_axis_microvolt_per_K": {"a": {"300 K": -318, "600 K": -145, "900 K": -115}, "c": {"300 K": 160, "600 K": -20, "900 K": -50}}, "undoped_conductivity_over_relaxation_time_1e18_per_ohm_m_s": {"300 K": 0.00052, "600 K": 0.13, "900 K": 1.1}, "undoped_conductivity_over_relaxation_time_by_axis_1e18_per_ohm_m_s": {"a": {"300 K": 0.00061, "600 K": 0.14, "900 K": 1.1}, "c": {"300 K": 0.00034, "600 K": 0.1, "900 K": 0.9}}, "undoped_carriers_of_each_sign_per_cm3": {"300 K": 6900000000000000.0, "600 K": 1.8e+18, "900 K": 1.6e+19}, "fermi_level_below_the_valence_band_top_eV": {"300 K": [-0.1, -0.04, 0.04, 0.17], "600 K": [-0.22, -0.14, -0.02, 0.15], "900 K": [-0.24, -0.22, -0.1, 0.12]}, "conductivity_mass_in_electron_masses": {"300 K": [1.0, 1.0, 1.0, 0.99], "600 K": [1.0, 1.0, 1.0, 1.1], "900 K": [1.2, 1.2, 1.2, 1.3]}, "seebeck_mass_in_electron_masses": {"300 K": [2.0, 2.1, 2.3, 2.4], "600 K": [2.3, 2.3, 2.3, 2.2], "900 K": [2.2, 2.2, 2.2, 2.1]}, "highest_power_factor_over_relaxation_time_1e10_W_per_m_K2_s": {"300 K": 17, "600 K": 39, "900 K": 53}, "doping_at_that_power_factor_per_cm3": {"300 K": 4e+20, "600 K": 6e+20, "900 K": 8e+20}, "seebeck_coefficient_at_that_power_factor_microvolt_per_K": {"300 K": 119, "600 K": 156, "900 K": 170}, "gap_of_these_bands_eV": 0.43}, "ground_state": {"method": "r²SCAN", "program": "dft", "energy_above_hull_meV_per_atom": 0, "magnetic_order": "none"}, "notes_on_the_results": {"notes": ["The undoped crystal's own electrons and holes change the coefficient by 10 μV/K or more up to 10¹⁹ per cm³ at 600 K and up to 10²⁰ at 900 K, and the second set's often at heavier doping and lower temperature too. Those values, of which some even have their sign reversed, hang on the gap, and on giving electrons and holes the same relaxation time. HSE06 gives these bands a gap of 0.42 eV.", "The bands have a gap of 0.43 eV, against a gap of 0.47 eV without spin–orbit coupling.", "Within 0.3 eV of their top, the valence bands have maxima at Γ (one valley) and at Γ (one valley, shared by 2 bands, 0.07 eV lower)."]}, "run_times": {"this_property": ["r²SCAN+SOC single point with band energies, 3 runs (12 atoms, 5×5×5 k-mesh): from 56 s (bands at 27 k-points) to 1.8 min (bands at 111 k-points) on 16 vCPUs (Intel Xeon), summing to 4.0 min.", "BoltzTraP2, band interpolation and Boltzmann transport (12 atoms, 22 bands, 202 irreducible k-points): 5 s on 4 vCPUs (AMD EPYC).", "BoltzTraP2, band interpolation and search for valleys (12 atoms, 22 bands, 202 irreducible k-points): 3 s on 4 vCPUs (AMD EPYC).", "Together these used 65 vCPU-minutes."]}}